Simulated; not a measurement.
{"formula": "CsAuCl3", "space_group": "I4/mmm", "property": "the band gap as a Kohn–Sham gap plus an explicit derivative discontinuity", "method": {"name": "the GLLB-SC potential, starting from the crystal as relaxed in r²SCAN+rVV10", "program": "GPAW 26.7.0", "run_in": "GLLB-SC", "in_general": "Kuisma and colleagues' potential (2010) models exact exchange, and jumps when an electron is added. It runs self-consistently on the ground state's structure, in any antiferromagnetic order, without spin–orbit coupling. Against measured gaps (Tran and Blaha's list, 2017), at measured cells, ours err by 0.35 eV without bias for 29 common s–p semiconductors. They average 0.8 eV too high for 19 wide-gap insulators, and 0.9 too low for four copper(I) compounds. GPAW gives the levels and the discontinuity, and our own scripts find the band edges. Any check in JDFTx uses pseudopotentials from an atomic solver of our own, since it can't read GPAW's files."}, "structure": {"cell": {"a": 7.342, "c": 10.799}, "sites": [["Cs", "4d", 0, 0.5, 0.25], ["Au", "2a", 0, 0, 0], ["Au", "2b", 0, 0, 0.5], ["Cl", "4e", 0, 0, 0.2143], ["Cl", "8h", 0.2744, 0.2744, 0]], "relaxed_in": "r²SCAN+rVV10", "starting_structure": "a measured one from the Crystallography Open Database"}, "values": {"band_gap_in_GLLB-SC_in_eV": 0.94, "excess_of_the_least_direct_gap_over_the_band_gap_in_GLLB-SC_in_eV": 0.03}, "notes_on_the_results": {"notes": ["Band gap in GLLB-SC, by GPAW, on the structure that r²SCAN+rVV10 gave: 0.94 eV, indirect, from a point near k = (0.4, 0, 0) to a point near k = (0.5, 0, 0). At their nearest, the two edges' k-points lie 0.09 Å⁻¹ apart. The least direct gap is 0.97 eV, at a point near k = (0.47, 0, 0). Here k is in the reciprocal axes of the conventional cell.", "The Kohn–Sham levels lie 0.68 eV apart, and the derivative discontinuity raises the empty ones by 0.26 eV.", "Band gap in r²SCAN+rVV10 itself, by our DFT code in the ground state: 0.55 eV, indirect, from a point near k = (0.4, 0, 0) to a point near k = (0.5, 0, 0)."]}, "run_times": {"this_calculation": ["GPAW, GLLB-SC ground state and band-edge search (10 atoms, 75 k-points): 3.0 min on 16 vCPUs (AMD EPYC)."]}}